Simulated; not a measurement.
{"formula": "Pd6Cu2In", "space_group": "C2/m", "property": "relaxed structure and formation energy", "method": {"name": "r²SCAN", "program": "dft", "known_error": "On alloys and other crystals with few anions or none in our tests, it missed measured formation enthalpies by 0.05 eV per atom and volumes by 1.5% on average. Its competing phases and elements may have used any of our builds. Put on one zero, their energies agreed within 0.13 meV per atom in nine of ten, but about one magnetic run in fifty ended in another state."}, "notes": ["A learned potential took the relaxation's first steps, and DFT finished it. No distortion of lower symmetry was looked for, except any that an order of spins or orbitals brings, so the crystal may be unstable against one.", "The hull is built from a list of measured and predicted phases of these elements, in the same method. Most of those were relaxed by a learned potential and then loosely by DFT, which in a few left the potential's cell as it was.", "In our tests the cohesive energies of 22 transition metals missed by 0.4 eV per atom on average, and a compound carries its elements' errors in proportion.", "The states at the Fermi level are averaged over about 0.1 eV.", "A label such as Pd1 counts that element's sites, in the structure's order.", "The formation energy is relative to fcc Pd (ferromagnetic in r²SCAN, unlike the real metal; the moments lower that metal by about 10 meV per Pd atom), fcc Cu and tetragonal In.", "Our list of phases has no other structure of this formula, so none was compared."], "structure": {"cell": {"a": 8.433, "b": 3.989, "c": 8.141, "beta": 104.7}, "sites": [["Pd", "4i", 0.0045, 0, 0.3309], ["Pd", "4i", 0.334, 0, 0.4463], ["Pd", "4i", 0.3374, 0, 0.1116], ["Cu", "4i", 0.3218, 0, 0.7665], ["In", "2a", 0, 0, 0]], "relaxed_in": "r²SCAN", "before_relaxation": {"source": "a calculated one from the Alexandria database", "space_group": "C2/m", "cell": {"a": 8.556, "b": 4.026, "c": 8.254, "beta": 105.09}, "sites": [["Pd", "4i", 0.0043, 0, 0.3312], ["Pd", "4i", 0.3341, 0, 0.4463], ["Pd", "4i", 0.3373, 0, 0.1119], ["Cu", "4i", 0.3218, 0, 0.7663], ["In", "2a", 0, 0, 0]]}}, "values": {"formation_energy_eV_per_atom": -0.242, "energy_above_hull_meV_per_atom": 43, "cohesive_energy_eV_per_atom": 4.11, "band_gap_eV": 0.0, "states_at_fermi_level_per_eV_per_atom": 0.56, "unenhanced_sommerfeld_coefficient_mJ_per_K2_per_mol_of_atoms": 1.33, "density_g_per_cm3": 11.04, "volume_Å3_per_atom": 14.72, "magnetic_order": "none", "dimensions_of_bonding": 3, "is_polar": false, "nearest_neighbours_Å": {"Pd–Cu": 2.63, "Pd–In": 2.68}, "neighbours": {"Pd1": "3 Cu (1 at 2.66 and 2 at 2.71 Å), 1 In at 2.68 Å and 8 Pd at 2.70 to 2.81 Å [cuboctahedron]", "Pd2": "3 Cu (1 at 2.63 and 2 at 2.75 Å) and 9 Pd at 2.70 to 2.81 Å [cuboctahedron]", "Pd3": "3 In (2 at 2.71 and 1 at 2.76 Å), 4 Cu (2 at 2.73, 1 at 2.78 and 1 at 2.79 Å) and 5 Pd (1 at 2.73, 2 at 2.81 and 2 at 2.84 Å) [cuboctahedron]", "Cu": "10 Pd at 2.63 to 2.79 Å and 2 In at 2.90 Å [cuboctahedron]", "In": "8 Pd (2 at 2.68, 4 at 2.71 and 2 at 2.76 Å) and 4 Cu at 2.90 Å [cuboctahedron]"}, "shortest_distances_of_other_pairs_Å": {"Cu–Cu": 3.99, "In–In": 3.99}, "lowest_mixture_of_other_formulas": [{"formula": "Pd4In", "space_group": "I4/m", "share_of_atoms": 0.556, "formation_energy_eV_per_atom": -0.414, "structure_is_from": "our own calculations"}, {"formula": "PdCu", "space_group": "Pm-3m", "share_of_atoms": 0.444, "formation_energy_eV_per_atom": -0.124, "structure_is_from": "the Materials Project"}], "energy_above_that_mixture_meV_per_atom": 43}, "notes_on_the_results": {"notes": ["The relaxed crystal is itself among the listed phases, one from Alexandria.", "No lower state came from starting with parallel or opposed spins."]}, "run_times": {"relaxation_and_ground_state": ["The learned potential PET-MAD, first guess at the structure, which DFT may not use (9 atoms): 13 s on 4 vCPUs (AMD EPYC).", "r²SCAN single point, 4 runs (9 atoms): from 8 s (288 k-points, light settings) to 18 s (72 k-points, spin-polarised) on 4 vCPUs (AMD EPYC), summing to 45 s.", "r²SCAN single point, 9 runs: from 6 s (9 atoms, 288 k-points, spin-polarised, light settings) to 28 s (18 atoms, 144 k-points, spin-polarised, light settings) on 16 vCPUs (AMD EPYC), summing to 2.5 min.", "r²SCAN relaxation (9 atoms, 300 k-points, 6 steps): 21 s on 16 vCPUs (AMD EPYC).", "r²SCAN single point with band energies (9 atoms, 320 k-points, bands at 451 k-points): 39 s on 16 vCPUs (AMD EPYC).", "Together these used 59 vCPU-minutes."]}}